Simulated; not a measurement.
{"formula": "Ba2WO3F4", "space_group": "Cc", "property": "point defect", "of": {"defect": "Cr on W's site"}, "method": {"name": "r²SCAN supercell at one k-point, searched from several starting structures in PBEsol, corrected for its size, and set against HSE06's band edges", "program": "VASP 6.6.1, with our DFT code for the band edges and the permittivity, and pydefect 0.10.1 for the correction", "known_error": "Twenty-nine levels of Ti to Cu, nearly all in tetrahedral semiconductors, were 0.2 eV from measured ones on average, but both in gaps of over 3.5 eV were 0.8 too high; formation energies were 0.5 eV off for Schottky and Frenkel pairs, nearly all in halides, and a like calculation of neutral oxygen vacancies was 0.8 eV off."}, "notes": ["Charges from +2 to −2 were calculated, in a supercell of 80 atoms whose images lie 11.5 Å apart. There, at one mean-value k-point, away from Γ, VASP relaxed 24 defect structures with PBEsol, and then, with r²SCAN, the best at each charge that the defect held. A relaxation stops, often at its first step in the second functional, once it is predicted to gain under 4 meV more in the first or 8 meV in the second, and that gain is counted. One that runs out of steps may have up to 50 meV left. The size correction (after Kumagai and Oba) uses a static permittivity of 10.4 to 19.5 by axis.", "The band edges are HSE06's, by our DFT code, 5.3 eV apart. Aligned by the mean electrostatic potential, HSE06's valence-band top lies 0.73 eV below r²SCAN's, and its conduction-band bottom 0.43 eV above r²SCAN's, whose gap is 4.13 eV with the supercell's settings. These values leave out spin–orbit coupling, which narrows the ground state's gap by 0.11 eV. Unless it is said below, a deep level stays put while those edges move, so its depth changes by that edge's shift.", "An electron that might trap itself beside it wasn't sought. Only the nearest neighbours are listed, so longer bonds may be left out.", "The remaining notes are on the crystal's structure and ground state.", "In a wide-gap oxide of Ti, V, Nb, Ta, Mo or W, the gap in r²SCAN is typically 0 to 15% below the measured edge of absorption, by our tests.", "With spin–orbit coupling a gap in r²SCAN is usually too narrow, so it needn't be nearer the real one than the gap without."], "caution": "Some of these results are doubtful; see the notes after them.", "structure": {"cell": {"a": 11.481, "b": 9.438, "c": 7.186, "beta": 126.06}, "sites": [["Ba", "4a", 0, 0.1181, 0], ["Ba", "4a", 0.2076, 0.3246, 0.6716], ["W", "4a", 0.3827, 0.031, 0.5483], ["O", "4a", 0.0583, 0.4077, 0.1783], ["O", "4a", 0.2833, 0.1835, 0.3929], ["O", "4a", 0.3674, 0.0607, 0.7919], ["F", "4a", 0.0022, 0.1507, 0.3785], ["F", "4a", 0.1886, 0.0834, 0.893], ["F", "4a", 0.32, 0.4628, 0.0567], ["F", "4a", 0.4619, 0.1664, 0.1905]], "relaxed_in": "r²SCAN", "starting_structure": "a calculated one from the Materials Project"}, "values": {"stable_charges": null, "transition_levels": null}, "ground_state": {"method": "r²SCAN", "program": "our DFT code", "energy_above_hull_meV_per_atom": 0, "magnetic_order": "none"}, "notes_on_the_results": {"notes": ["The defect's levels aren't settled, since at a charge of +2 and −2 a run didn't finish or didn't settle.", "The study goes on without counting those runs of the defect, so none of the numbers below is settled. That leaves no calculated state at a charge of +2, though one there may be stable. It may lie far lower, so any formation energy below may be far too high, and any charge beyond those that were calculated is a guess. As the Fermi level rises through the gap, the defect's charge goes from +1 to 0, then −1, then −2. (+1/0) lies 0.92 eV above the valence-band top and 4.37 eV below the conduction-band bottom. (0/−1) lies 2.91 eV above the valence-band top and 2.39 eV below the conduction-band bottom. (−1/−2) lies 4.02 eV above the valence-band top and 1.28 eV below the conduction-band bottom.", "At a charge of 0, it has 4 O at 1.60 to 1.91 Å and 2 F at 2.01 to 2.13 Å, where W had 4 O at 1.75 to 1.95 Å and 2 F at 2.06 to 2.11 Å. At a charge of −1, with one unpaired electron and 89% of the atoms' spin on one Cr, it has 4 O at 1.63 to 1.92 Å and 2 F at 2.02 to 2.11 Å, where W had 4 O at 1.75 to 1.95 Å and 2 F at 2.06 to 2.11 Å. At a charge of +1, with one unpaired electron and 58% of the atoms' spin on one O, it has 4 O at 1.61 to 2.02 Å and 2 F at 1.95 to 2.04 Å, where W had 4 O at 1.75 to 1.95 Å and 2 F at 2.06 to 2.11 Å. At a charge of −2, with two unpaired electrons and 95% of the atoms' spin on one Cr, it has 4 O at 1.71 to 1.94 Å and 2 F at 2.05 to 2.14 Å, where W had 4 O at 1.75 to 1.95 Å and 2 F at 2.06 to 2.11 Å.", "Formation energy, not settled: 1.16 eV with the Fermi level in mid-gap (0.24 eV at the valence-band top and −2.50 eV at the conduction-band bottom), under the conditions of growth that favour the defect most, with chemical potentials, counted from the elements at 0 K, of −4.44 eV for Cr and −6.17 eV for W, in equilibrium with O₂ gas at 1000 K and 1 bar, solid BaF₂ from the Materials Project and solid Cr₂O₃ from the Materials Project. Where the energy is below zero, the defect would form until it had moved the Fermi level.", "At a charge of −1 the defect can capture a hole from the valence-band top, which frees 2.91 eV. Its luminescence isn't settled, since its levels aren't, so these numbers are only for information. The atoms then move, by 3.2 amu^½ Å in mass-weighted distance, and give 1.11 eV to phonons, so the emission peaks at 1.80 eV. Of that relaxation, 0.47 eV is the correction for the cell's size, mostly for the ions' polarisation beyond it. The motion and its forces are only those within the cell. By the forces that set off that motion, the phonons' mean energy is 71 meV, and so the Huang–Rhys factor is 16. That makes the band 0.66 eV wide at half its height in the cold, and 0.70 eV at 300 K. The two states' parabolas cross 0.72 eV up, which is the classical barrier to capture without light. Any error in HSE06's gap passes into these energies.", "At a charge of +2 and −2 at least one starting structure didn't settle, or rearranged the whole cell, and is left out. Where Cr has a partly filled d or f shell, its levels are less sure, since r²SCAN misplaces such a shell."]}, "run_times": {"this_property": ["Our DFT code, r²SCAN single point (20 atoms, 32 k-points): 19 s on 4 vCPUs (Intel Xeon).", "Our DFT code, HSE06 single point with band energies (20 atoms, 18 k-points, bands at 2 k-points): 53 s on 16 vCPUs (AMD EPYC).", "Our DFT code, r²SCAN single point with band energies (20 atoms, 60 k-points, bands at 4 k-points): 28 s on 4 vCPUs (Intel Xeon).", "Our DFT code, r²SCAN DFPT Γ-point phonons, permittivity and Born charges with their ground state (20 atoms, 32 k-points, further k-points of its own for the field's response): 57 s on 16 vCPUs (AMD EPYC).", "pydefect, finite-size charge corrections, 23 runs: 1 to 3 s each on 4 vCPUs (AMD EPYC), summing to 57 s.", "Its runs, timed or not, include those on the perfect crystal, and any on an element, but not those behind its hull of competing phases."]}}